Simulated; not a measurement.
{"material": "amorphous In₃₅Mg₂₉Sn₂₃Hf₁₃ oxide", "nominal_atomic_percent": {"Hf": 5.13, "In": 13.81, "Mg": 11.44, "O": 60.55, "Sn": 9.07}, "how_its_cells_were_made": "The learned potential PET-MAD-S 1.6 cooled 6 melts of about 101 atoms (starting temperature 3600 to 4100 K) at 78 to 250 K/ps, with its pressure corrected to DFT's, to 45% of their starting temperature, and then to 300 K in a few ps. VASP, in r²SCAN+rVV10 without spin, then relaxed each glass's atoms and volume at 0 K. Springs kept the hot anions from pairing. So fast a quench leaves more disorder than a real glass has, and the composition may really crystallise or unmix.", "cell": "Number 2 of 6. One cell's values scatter about the glass's.", "atoms_in_the_cell": {"Hf": 5, "In": 14, "Mg": 12, "O": 61, "Sn": 9}, "structure": {"method": "A learned potential's quench, last relaxed in r²SCAN+rVV10 by our DFT code.", "cubic_cell_side_angstrom": 10.799, "positions_angstrom": {"Hf": [[5.2, 6.01, 1.89], [5.54, 3.62, 9.58], [7.05, 4.13, 4.66], [5.62, 9.61, 5.89], [3.81, 9.07, 3.36]], "In": [[1.16, 0.82, 1.81], [10.57, 1.77, 7.48], [8.61, 1.17, 10.39], [7.82, 6.08, 10.33], [2.34, 4.36, 2.29], [2.83, 5.63, 9.64], [4.58, 1.42, 3.83], [5.96, 6.5, 7.78], [9.76, 9.23, 1.35], [6.33, 8.83, 0.28], [3.89, 6.6, 5.24], [0.89, 8.14, 6.71], [0.94, 10.28, 9.47], [2.57, 7.69, 0.73]], "Mg": [[2.0, 2.42, 9.99], [9.98, 3.08, 2.3], [7.01, 3.28, 1.32], [7.9, 1.61, 5.89], [8.67, 4.16, 8.05], [10.64, 4.34, 10.4], [0.76, 8.15, 3.72], [10.37, 10.77, 4.55], [3.95, 8.93, 8.56], [6.08, 0.67, 8.4], [10.07, 4.67, 5.05], [8.58, 9.82, 7.48]], "O": [[7.04, 4.92, 8.69], [7.49, 8.56, 6.28], [3.96, 5.51, 3.4], [9.64, 2.73, 9.1], [7.9, 6.35, 4.46], [3.94, 2.66, 10.48], [7.47, 2.11, 4.09], [6.61, 4.7, 2.75], [1.0, 6.04, 0.06], [2.31, 0.62, 0.05], [2.14, 9.5, 7.83], [9.17, 7.7, 0.02], [5.7, 5.29, 6.0], [1.53, 4.05, 8.93], [5.85, 10.47, 3.79], [6.73, 0.28, 6.51], [5.96, 4.87, 0.33], [3.44, 5.45, 0.89], [0.34, 3.38, 6.26], [4.73, 7.94, 6.99], [10.4, 0.23, 0.19], [5.45, 2.54, 7.83], [3.67, 7.55, 9.84], [0.89, 3.11, 0.94], [7.73, 10.1, 1.17], [0.4, 9.9, 2.75], [6.65, 7.6, 9.43], [4.36, 4.95, 8.4], [10.31, 8.84, 8.29], [5.17, 8.06, 4.39], [2.3, 8.03, 5.12], [0.91, 8.69, 10.77], [10.74, 6.14, 6.12], [4.51, 10.55, 7.55], [8.34, 3.64, 6.19], [9.43, 0.53, 6.39], [10.38, 8.82, 5.24], [5.29, 3.06, 4.89], [1.16, 0.68, 5.59], [0.95, 4.31, 3.82], [1.55, 1.23, 8.37], [1.49, 6.74, 8.24], [2.81, 2.39, 3.14], [7.83, 10.73, 8.99], [0.05, 1.7, 3.45], [8.6, 10.08, 3.78], [8.5, 1.92, 1.61], [7.08, 7.01, 1.53], [9.71, 5.58, 9.0], [4.74, 8.11, 1.63], [9.72, 7.52, 2.91], [6.83, 2.34, 10.25], [5.67, 1.67, 1.91], [2.85, 4.99, 6.16], [5.1, 10.35, 10.19], [3.04, 2.29, 6.12], [3.75, 10.48, 5.04], [3.5, 10.77, 2.26], [2.34, 7.89, 2.67], [8.93, 4.73, 0.87], [9.01, 4.26, 3.53]], "Sn": [[2.75, 0.35, 6.76], [4.28, 0.87, 0.61], [4.42, 3.72, 6.59], [1.47, 2.52, 4.68], [8.56, 8.23, 4.64], [10.7, 7.27, 9.62], [1.14, 5.02, 7.21], [7.4, 0.57, 2.77], [8.49, 5.92, 2.5]]}}, "density": {"method": "The volume that VASP's r²SCAN+rVV10 gave after the learned potential's quench.", "known_error": "It was 4% from the measured density (root mean square) in 45 oxide glasses and dense films.", "g_per_cm3": 6.38}, "thermal_conductivity": {"method": "Calculated by the harmonic theory of Allen and Feldman, in r²SCAN+rVV10 without spin, by our plane-wave PAW DFT code. That relaxed the cell's atoms again at its volume, to 0.003 eV/Å, and found its force constants by perturbation theory, at 500 eV and Γ. They were interpolated to 4×4×4 wavevectors, with the long-ranged forces of the Born charges. A mode's diffusivity sums its couplings to the others by the heat flux, and we gave that sum's delta function a Gaussian's standard deviation of 1.1 meV, which is four spacings of the lower half of the modes. The modes have Bose–Einstein statistics, and the structure is frozen at every temperature. Anharmonicity, the long free paths of sound waves, any electrons' heat and a film's interfaces are left out.", "known_error": "It usually reads low, and it failed its check on films. For about 55 bulk oxide glasses at room temperature, it gave a median 0.8 of the measured value, and 0.65 to 1.1 for eight in ten. About a quarter of those were measured as diffusivities, which we multiplied by our own heat capacities. For 19 oxide and nitride films the median was 0.8 too, but that range was 0.5 to 1.6, and it predicted the changes between one laboratory's films no better than assuming none. In–Zn and In–Ga–Zn oxides read 0.45 to 0.75, and no oxide of Hf or Zr could be checked. Other temperatures are nearly unchecked, and the cold values can be much lower still, as Si₃N₄'s was at 100 K.", "at_300_k_w_per_m_k": 0.843, "along_x_y_and_z_at_300_k_w_per_m_k": [0.811, 0.835, 0.883], "by_temperature_w_per_m_k": {"100 K": 0.433, "150 K": 0.592, "200 K": 0.707, "250 K": 0.787, "300 K": 0.843, "400 K": 0.91, "500 K": 0.947, "600 K": 0.968}}, "dielectric_response": {"method": "Perturbation theory in r²SCAN+rVV10 by our DFT code, on a shifted 2×2×2 mesh, with the ions' part from the harmonic modes at Γ. One soft mode can dominate that part in a cell.", "known_error": "These weren't themselves checked against measurements. In 356 oxide cells both constants were a median 2% above those of a method in VASP, whose static constant erred by about 25% against measured oxides. That one was 1.6 to 1.8 times too high for five of nine films with much La or Zr, and only 0.4 to 0.6 of the four highest measured constants, those of Nb₂O₅, SrTa₂O₆, LaLuO₃ and a bismuth borate.", "electronic_dielectric_constant": 3.98, "static_dielectric_constant": 17.7, "mean_born_charges_e": {"Hf": 4.72, "In": 3.23, "Mg": 2.11, "O": -2.12, "Sn": 3.89}}, "notes_on_the_results": {"remarks": ["2 of the 6 melts showed Bragg peaks at first, and ended amorphous only when cooled again, faster."]}, "run_times": ["r²SCAN+rVV10 relaxation, perturbation theory with a field and Allen–Feldman sums in our DFT code (101 atoms): 661 s on 16 vCPUs (AMD EPYC)."]}